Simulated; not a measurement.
{"formula": "RbNaTcF6", "space_group": "P-31c", "property": "Bader charges", "method": {"name": "r²SCAN, with Bader's analysis of the density", "program": "our DFT code", "known_error": "In our tests on over 100 crystals, our DFT code's and VASP's mean charges of an element differed by 0.01 e in the median, and by about 0.3 e at most, in perchlorates, where our DFT code's match a calculation with all the electrons."}, "notes": ["A Bader charge is not an oxidation state: in a salt it's usually smaller, and in an alloy it also counts how the atoms share the space.", "Our own script averages the atoms' charges, and gives any maximum of the density on a bond between two like atoms of a non-metal or metalloid to those atoms.", "The remaining notes are on the crystal's structure and ground state.", "r²SCAN can choose the wrong magnetic order, or give one to a crystal that really has none."], "caution": "The crystal's structure or ground state is in some doubt; see the notes after the results.", "values": {"mean_charges_e": {"Rb": 0.94, "Na": 0.91, "Tc": 2.41, "F": -0.71}, "mean_basin_volumes_Å3": {"Rb": 27.4, "Na": 8.4, "Tc": 10.5, "F": 17.2}}, "structure": {"cell": {"a": 5.723, "c": 11.708}, "sites": [["Rb", "2b", 0, 0, 0], ["Na", "2c", "1/3", "2/3", 0.25], ["Tc", "2d", "2/3", "1/3", 0.25], ["F", "12i", 0.0462, 0.3934, 0.6562]], "relaxed_in": "r²SCAN", "starting_structure": "a calculated one from the Alexandria database"}, "ground_state": {"method": "r²SCAN", "program": "our DFT code", "energy_above_hull_meV_per_atom": 24, "magnetic_order": "ferromagnetic", "kind_of_order_is_decided_in_this_method": false}, "notes_on_the_results": {"notes": ["The basins leave out 10% of the cell, where the density is under 0.001 electrons per bohr³.", "The remaining notes are on the crystal's structure and ground state.", "The magnetic order is undecided, since the lowest states are too close to rank with confidence.", "Without a U, the gap in r²SCAN of a compound with moments on an open d shell can be several times too narrow."]}, "run_times": {"this_property": ["Our DFT code, r²SCAN single point with Bader charges (18 atoms, 150 k-points, spin-polarised): 35 s on 16 vCPUs (Intel Xeon)."]}}